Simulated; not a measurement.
{"formula": "SrAu12Al6", "space_group": "R-3m", "property": "Bader charges", "method": {"name": "r²SCAN, with Bader's analysis of the density", "program": "our DFT code", "known_error": "In our tests on over 100 crystals, our DFT code's and VASP's mean charges of an element differed by 0.01 e in the median, and by about 0.3 e at most, in perchlorates, where our DFT code's match a calculation with all the electrons."}, "notes": ["Sites are numbered by element in the order of the structure's list, and are given only where an element's atoms differ by 0.05 e or more.", "A Bader charge is not an oxidation state: in a salt it's usually smaller, and in an alloy it also counts how the atoms share the space.", "Our own script averages the atoms' charges, and gives any maximum of the density on a bond between two like atoms of a non-metal or metalloid to those atoms.", "Electrons between the atoms, as in an electride, count as an atom's unless the density has a maximum there.", "The values leave out spin–orbit coupling."], "structure": {"cell": {"a": 11.803, "c": 8.855}, "sites": [["Sr", "3a", 0, 0, 0], ["Au", "18g", 0.3811, 0, 0.5], ["Au", "18h", 0.0844, 0.9156, 0.3038], ["Al", "18h", 0.1375, 0.8625, 0.5841]], "relaxed_in": "r²SCAN", "starting_structure": "a calculated one from the Alexandria database"}, "values": {"mean_charges_e": {"Sr": 1.49, "Au": -1.07, "Al": 1.89}, "charges_of_unlike_sites_e": {"Au1": -1.19, "Au2": -0.95}, "mean_basin_volumes_Å3": {"Sr": 19.6, "Au": 24.5, "Al": 7.0}}, "ground_state": {"method": "r²SCAN", "program": "our DFT code", "energy_above_hull_meV_per_atom": 63, "magnetic_order": "none"}, "run_times": {"this_property": ["Our DFT code, r²SCAN single point with Bader charges (19 atoms, 7×7×7 k-mesh): 37 s on 16 vCPUs (Intel Xeon)."]}}